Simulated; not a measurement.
{"formula": "Na3NiRh3S8", "space_group": "R-3m", "property": "spin–orbit splittings at the band edges", "method": {"name": "r²SCAN with spin–orbit coupling", "program": "dft", "known_error": "In our tests on 11 semiconductors with no atom heavier than tellurium, r²SCAN's split-off energies were typically 5% under the measured ones (in Carrier and Wei, arXiv:cond-mat/0403409), while its gaps are usually too narrow, and its spin splittings have had only one test against measurement (Sakano et al., arXiv:1205.3005)."}, "notes": ["The bands, and so the gap, were made self-consistent with spin–orbit coupling, with no atom moved.", "The crystal has an inversion, which with time reversal keeps every level twofold, so no band's spins are split.", "Coordinates of k are in the reciprocal axes of the conventional cell."], "values": {"r²SCAN_gap_without_the_coupling_eV": 0.56, "r²SCAN_gap_with_the_coupling_eV": 0.55, "valence_top_at": "zone-boundary point k = (0, 0.5, 1)", "conduction_bottom_at": "zone-boundary point k = (0, 0.5, 1)", "valence_spin_splitting_meV": 0, "valence_spin_splitting_coefficient_α_eV_Å": 0, "conduction_spin_splitting_meV": 0, "conduction_spin_splitting_coefficient_α_eV_Å": 0}, "structure": {"cell": {"a": 7.063, "c": 19.267}, "sites": [["Na", "9d", 0.5, 0, 0.5], ["Ni", "3a", 0, 0, 0], ["Rh", "9e", 0.5, 0, 0], ["S", "6c", 0, 0, 0.2694], ["S", "18h", 0.1614, 0.8386, 0.0613]], "relaxed_in": "r²SCAN", "starting_structure": "a calculated one from the Alexandria database"}, "ground_state": {"method": "r²SCAN", "program": "dft", "energy_above_hull_meV_per_atom": 22, "magnetic_order": "none"}, "notes_on_the_results": {"notes": ["Without the coupling, neither edge is a threefold level that lies clear of the other bands, so no split-off energy is given.", "The remaining notes are on the crystal's structure and ground state.", "At its size, the gap in r²SCAN is typically 20 to 40% too narrow, by our tests, and can be under half the real one."]}, "run_times": {"this_property": ["r²SCAN+SOC single point with band energies (15 atoms, 4×4×4 k-mesh, with a search for the band edges over many further k-points): 12 s on 16 vCPUs (Intel Xeon)."]}}